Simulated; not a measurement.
{"formula": "ZrTaAlC", "space_group": "P-6m2", "property": "plasma frequency and Fermi velocity", "method": {"name": "r²SCAN", "program": "The DFT code and BoltzTraP2 26.3.1", "known_error": "In our tests on 28 metals, its plasma frequencies missed the measured ones by 13% in the median and were mostly too high, most of all in the magnets Fe and FeSn, at 1.7 and 2.6 times the measured."}, "notes": ["BoltzTraP2 interpolated the bands from 805 irreducible k-points. The sums over the Fermi surface are at 300 K, without spin–orbit coupling. The plasma frequency is Drude's, unscreened. All electrons are taken to have one mean free path λ, which isn't calculated. Correlations that make electrons heavier are left out."], "structure": {"cell": {"a": 3.181, "c": 14.255}, "sites": [["Zr", "2g", 0, 0, 0.3323], ["Ta", "2h", "1/3", "2/3", 0.1538], ["Al", "1a", 0, 0, 0], ["Al", "1d", "1/3", "2/3", 0.5], ["C", "2i", "2/3", "1/3", 0.2376]], "relaxed_in": "r²SCAN", "starting_structure": "a calculated one from the Open Quantum Materials Database"}, "values": {"plasma_frequency_eV": 3.43, "rms_fermi_velocity_1e5_m_per_s": 4.0, "resistivity_times_mean_free_path_1e-16_ohm_m2": 18.9, "lowest_plasma_frequency_eV": 2.91, "highest_plasma_frequency_eV": 3.66, "resistivity_times_mean_free_path_along_best_axis_1e-16_ohm_m2": 18.0, "resistivity_times_mean_free_path_along_worst_axis_1e-16_ohm_m2": 20.7}, "ground_state": {"method": "r²SCAN", "program": "dft", "energy_above_hull_meV_per_atom": 71, "magnetic_order": "none"}, "notes_on_the_results": {"notes": ["The plasma frequency is 3.66 eV in the ab plane and 2.91 along c, with a root mean square of 3.43. On their own k-mesh, these sums have 0.44 states per eV and atom at the Fermi level.", "The resistivity times λ is 18.0 × 10⁻¹⁶ Ω m² in the ab plane and 20.7 along c, with a harmonic mean of 18.9."]}, "run_times": {"this_property": ["r²SCAN single point with band energies, 2 runs (8 atoms, 432 k-points): 18 s (bands at 81 k-points) and 20 s (bands at 144 k-points) on 4 vCPUs (Intel Xeon).", "r²SCAN single point with band energies, 5 runs (8 atoms, 432 k-points): from 9 s (bands at 340 k-points) to 22 s (bands at 320 k-points) on 16 vCPUs (Intel Xeon), summing to 84 s.", "BoltzTraP2, band interpolation and Boltzmann transport, 4 runs (8 atoms, 6 bands): from 4 s (81 irreducible k-points) to 7 s (805 irreducible k-points) on 4 vCPUs (Intel Xeon), summing to 20 s.", "Together these used 26 vCPU-minutes."]}}